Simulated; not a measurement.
{"formula": "KAlF4", "space_group": "P4/mmm", "property": "Seebeck coefficient against doping and temperature", "of": {"carriers": "holes"}, "method": {"name": "Boltzmann equation at a constant relaxation time, on r²SCAN's bands with spin–orbit coupling", "program": "The DFT code and BoltzTraP2 26.3.1", "known_error": "In our only tests with gaps over 1 eV in r²SCAN, on three oxides and TiCoSb, whose gaps reach 2.2 eV, it fell short of all 14 measured coefficients, typically by a third."}, "notes": ["BoltzTraP2 interpolated the bands from 85 k-points that symmetry leaves distinct, and misses further points near the edges by about 2 meV.", "Each mass is that of one parabolic band with as many holes and the same conductivity or Seebeck coefficient.", "The values without an axis are for grains of all orientations side by side.", "While one sign of carrier conducts, the coefficient depends on how the relaxation time changes with energy, and not on its length. The second set of values has scattering in proportion to the density of states, which in doped crystals missed measurements by more, nearly always falling short, and sometimes had the wrong sign.", "Doping only moves the Fermi level in the static crystal's bands, which is crude at 10²¹ per cm³. Phonon drag and polarons are left out, and whether the crystal can be so doped or so heated isn't calculated.", "The remaining notes are on the crystal's structure and ground state.", "A real form can lie above another if it is made at high pressure or temperature. DFT can also misrank two forms, as r²SCAN puts rutile above anatase, and hcp Co above bcc.", "The gap of a halide in r²SCAN is typically 25 to 35% too narrow, by our tests."], "caution": "Some of these results are doubtful; see the notes after them.", "values": {"net_doping_per_cm3": [1e+18, 1e+19, 1e+20, 1e+21], "seebeck_coefficient_microvolt_per_K": {"300 K": [811, 613, 416, 226], "600 K": [887, 689, 490, 293], "900 K": [916, 718, 520, 321]}, "seebeck_coefficient_with_scattering_by_density_of_states_microvolt_per_K": {"300 K": [742, 543, 347, 171], "600 K": [862, 664, 466, 275], "900 K": [908, 710, 512, 316]}, "seebeck_coefficient_by_axis_microvolt_per_K": {"a": {"300 K": [822, 624, 427, 241], "600 K": [914, 716, 518, 321], "900 K": [942, 744, 545, 347]}, "c": {"300 K": [804, 605, 408, 215], "600 K": [862, 663, 465, 266], "900 K": [885, 686, 488, 289]}}, "conductivity_over_relaxation_time_1e18_per_ohm_m_s": {"300 K": [0.0046, 0.046, 0.46, 4.3], "600 K": [0.0038, 0.038, 0.38, 3.7], "900 K": [0.0033, 0.033, 0.33, 3.3]}, "conductivity_over_relaxation_time_by_axis_1e18_per_ohm_m_s": {"a": {"300 K": [0.0028, 0.028, 0.28, 2.7], "600 K": [0.0027, 0.027, 0.27, 2.7], "900 K": [0.0027, 0.027, 0.27, 2.7]}, "c": {"300 K": [0.0082, 0.082, 0.81, 7.6], "600 K": [0.0058, 0.058, 0.58, 5.6], "900 K": [0.0045, 0.045, 0.45, 4.3]}}, "fermi_level_below_the_valence_band_top_eV": {"300 K": [-0.18, -0.12, -0.06, 0.01], "600 K": [-0.42, -0.3, -0.18, -0.06], "900 K": [-0.67, -0.49, -0.31, -0.13]}, "conductivity_mass_in_electron_masses": {"300 K": [6.1, 6.1, 6.2, 6.5], "600 K": [7.5, 7.5, 7.5, 7.7], "900 K": [8.5, 8.5, 8.5, 8.6]}, "seebeck_mass_in_electron_masses": {"300 K": [12, 12, 12, 12], "600 K": [11, 11, 11, 10], "900 K": [8.8, 8.8, 8.8, 8.6]}, "highest_power_factor_over_relaxation_time_1e10_W_per_m_K2_s": {"300 K": 22, "600 K": 32, "900 K": 34}, "doping_at_that_power_factor_per_cm3": {"300 K": 1e+21, "600 K": 1e+21, "900 K": 1e+21}, "seebeck_coefficient_at_that_power_factor_microvolt_per_K": {"300 K": 226, "600 K": 293, "900 K": 321}, "gap_of_these_bands_eV": 7.92}, "structure": {"cell": {"a": 3.619, "c": 6.165}, "sites": [["K", "1a", 0, 0, 0], ["Al", "1d", 0.5, 0.5, 0.5], ["F", "2e", 0, 0.5, 0.5], ["F", "2h", 0.5, 0.5, 0.213]], "relaxed_in": "r²SCAN", "starting_structure": "a calculated one from the Materials Project"}, "ground_state": {"method": "r²SCAN", "program": "dft", "energy_above_hull_meV_per_atom": 15, "magnetic_order": "none"}, "notes_on_the_results": {"notes": ["The holes are so heavy that they may hop rather than move in bands, which the calculation assumes.", "The bands have a gap of 7.92 eV, against a gap of 7.92 eV without spin–orbit coupling.", "Within 0.3 eV of their top, the valence bands have maxima at X (2 valleys) and at M (one valley, 0.07 eV lower). Valleys with a barrier of under 15 meV between them count as one.", "The highest power factor is sought among the dopings of 10¹⁷ to 10²¹ per cm³ that give the coefficient the carriers' own sign, and leave the Fermi level within 0.5 eV of the gap. At 300, 600 and 900 K it is still rising at one of those limits.", "The remaining notes are on the crystal's structure and ground state.", "The crystal lies 15 meV per atom above another structure of this formula, a measured one (COD 1000208) in space group P2_1/m."]}, "run_times": {"this_property": ["r²SCAN+SOC single point with band energies, 3 runs (6 atoms, 128 k-points): from 11 s (bands at 8 k-points) to 19 s (bands at 60 k-points) on 4 vCPUs (Intel Xeon), summing to 48 s.", "BoltzTraP2, band interpolation and Boltzmann transport (6 atoms, 7 bands, 85 irreducible k-points): 6 s on 4 vCPUs (Intel Xeon).", "BoltzTraP2, band interpolation and search for valleys (6 atoms, 7 bands, 85 irreducible k-points): 2 s on 4 vCPUs (Intel Xeon).", "Together these used 3.7 vCPU-minutes."]}}